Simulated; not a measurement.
{"formula": "TcI4", "space_group": "P2/c", "property": "relaxed structure and formation energy", "method": {"name": "r²SCAN+rVV10", "program": "dft", "known_error": "On crystals of molecules or chains in our tests, it missed measured formation enthalpies by 0.07 eV per atom and volumes by 3% on average. Its competing phases and elements may have used any of our builds. Put on one zero, their energies agreed within 0.13 meV per atom in nine of ten, but about one magnetic run in fifty ended in another state."}, "notes": ["The values with spin–orbit coupling rest on a further run, with no atom moved and the spins started along c. All the others leave it out.", "The hull is built from a list of measured and predicted phases of these elements, in the same method. Most of those were relaxed by a learned potential and then loosely by DFT, which in a few left the potential's cell as it was.", "In our tests the cohesive energies of 22 transition metals missed by 0.4 eV per atom on average, and a compound carries its elements' errors in proportion.", "The density takes Tc's mass number as 98.", "A label such as I1 counts that element's sites, in the structure's order.", "The formation energy is relative to hcp Tc and solid I₂.", "Technetium has no stable isotope, so this crystal is radioactive.", "Its gap is called direct or indirect in the zone of the magnetic cell, which is twice as large as the crystal's primitive cell and folds its bands.", "Without a U, the gap in r²SCAN+rVV10 of a compound with moments on an open d shell can be several times too narrow.", "With spin–orbit coupling a gap in r²SCAN+rVV10 is usually too narrow, so it needn't be nearer the real one than the gap without.", "r²SCAN+rVV10 can choose the wrong magnetic order, or give one to a crystal that really has none."], "caution": "Some of these results are doubtful; see the notes after them.", "values": {"formation_energy_eV_per_atom": -0.217, "energy_above_hull_meV_per_atom": 0, "cohesive_energy_eV_per_atom": 2.71, "band_gap_eV": 0.89, "gap_is_direct": true, "least_direct_gap_eV": 0.89, "density_g_per_cm3": 5.55, "volume_Å3_per_atom": 36.24, "magnetic_order": "antiferromagnetic", "kind_of_order_is_decided_in_this_method": true, "net_moment_μB_per_formula_unit": 0.0, "formation_energy_with_spin_orbit_eV_per_atom": -0.208, "band_gap_with_spin_orbit_eV": 0.66, "dimensions_of_bonding": 1, "is_polar": false, "nearest_neighbours_Å": {"Tc–I": 2.63}, "neighbours": {"Tc": "6 I (2 at 2.63, 2 at 2.73 and 2 at 2.82 Å) [TcI₆ octahedron, angles 85 to 95°]", "I1": "2 Tc at 2.73 and 2.82 Å (95° apart)", "I2": "1 Tc at 2.63 Å"}, "lowest_mixture_of_other_formulas": [{"formula": "TcI3", "space_group": "P2_1/m", "share_of_atoms": 0.8, "formation_energy_eV_per_atom": -0.172, "structure_is_by_analogy": true}, {"formula": "I2", "share_of_atoms": 0.2}], "energy_above_that_mixture_meV_per_atom": -79}, "structure": {"cell": {"a": 6.922, "b": 8.047, "c": 6.843, "beta": 108.08}, "sites": [["Tc", "2e", 0, 0.1409, 0.25], ["I", "4g", 0.2327, 0.116, 0.9934], ["I", "4g", 0.2504, 0.3644, 0.4721]], "relaxed_in": "r²SCAN+rVV10", "before_relaxation": {"source": "a calculated one from the Alexandria database", "space_group": "P2/c", "cell": {"a": 7.377, "b": 8.612, "c": 6.967, "beta": 105.52}, "sites": [["Tc", "2e", 0, 0.1348, 0.25], ["I", "4g", 0.2134, 0.1061, 0.9831], ["I", "4g", 0.2389, 0.343, 0.4525]]}}, "notes_on_the_results": {"notes": ["DFT reaches this structure both by itself and after a learned potential has taken the relaxation's first steps. No distortion of lower symmetry was looked for, except any that an order of spins or orbitals brings, so the crystal may be unstable against one.", "Through its 6 I, Tc shares edges with 2 Tc.", "The strongest bonds, judged by their lengths, form chains, and the shortest contact between those is I–I at 4.00 Å.", "Another structure of this formula, one built by analogy with a form of TcBr₄, in space group Pbca, lies 1 meV per atom above the crystal, which counts as a tie, and has nearly the same volume.", "Its band edges weren't searched for again with spin–orbit coupling, so its gap with that may be too wide."]}, "run_times": {"relaxation_and_ground_state": ["The learned potential PET-MAD, first guess at the structure, which DFT may not use (10 atoms): 12 s on 4 vCPUs (AMD EPYC).", "r²SCAN+rVV10 single point, 3 runs (10 atoms): from 14 s (60 k-points, light settings) to 20 s (36 k-points, spin-polarised) on 4 vCPUs (Intel Xeon), summing to 53 s.", "r²SCAN+rVV10 single point, 24 runs (spin-polarised): from 7 s (10 atoms, 72 k-points, light settings) to 39 s (20 atoms, 36 k-points, light settings) on 16 vCPUs, summing to 6.8 min.", "r²SCAN+rVV10 relaxation, 6 runs (spin-polarised): from 17 s (10 atoms, 36 k-points, 2 steps) to 63 s (20 atoms, 75 k-points, 2 steps) on 16 vCPUs (Intel Xeon), summing to 3.3 min.", "r²SCAN+rVV10 single point with band energies, 3 runs (20 atoms, spin-polarised): from 30 s (24 k-points, bands at 11 k-points) to 98 s (75 k-points, bands at 82 k-points) on 16 vCPUs (Intel Xeon), summing to 3.6 min.", "r²SCAN+rVV10+SOC single point with band energies (20 atoms, 24 k-points, bands at 11 k-points): 1.8 min on 16 vCPUs (Intel Xeon).", "Together these used 4.2 vCPU-hours."]}}